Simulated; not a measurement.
{"fragment": "SiIOCH(CH2N(CH3)2)(CH3)", "formula": "SiC5H12NOI", "face": "δ-Ni₂Si(100)", "about": "Part of a network of reactions for the thermal atomic layer deposition of Ni2Si on itself. The slab was cut from the crystal at rev-vdW-DF2's lattice (a = 5.016, b = 3.715, c = 7.040 Å), and is 6.9 Å thick, with its lowest 44% of atoms held and Ni outermost. In rev-vdW-DF2 it had the lowest surface energy, by only 1 to 3%, of 57 endings of 9 low-index faces that aren't polar, each in its smallest cell, at chemical potentials midway between those of the film's equilibria with its two neighbouring solids. In rev-vdW-DF2's tests of this slab with Cl, CO and an adatom, a finer k-mesh than the energies' moved an energy of adsorption by up to 0.007 eV (0.5%), a wider cell (where the site was the same) by 0.009 eV (0.7%), and more held layers by 0.07 eV (5.0%), where the percentages are of those energies' mean size. The film is taken to be this form of the crystal, though it may grow in another, or be amorphous.", "method": "Plane-wave PAW DFT. rev-vdW-DF2 made the structures and vibrations, from starts that learned potentials proposed, and r²SCAN+rVV10, optB88-vdW and RPBE are single points on those structures. optB88-vdW is close kin to rev-vdW-DF2, so their agreement shows little, and RPBE has no dispersion, so it binds large fragments too weakly. A star marks what is adsorbed. Each fragment is alone in its cell on a clean face, where a film that grows is crowded and rough. Energies are electronic, with no zero-point energy unless they say so. The slab is Ni48Si24, with its lowest 32 atoms held, in a cell of 1.05 nm² by 25 Å, with a dipole correction. Its k-mesh is 2×2 shifted for structures and 3×3 for energies, which are extrapolated from a Gaussian smearing of 0.2 eV. Each energy had a search for lower electronic states. rev-vdW-DF2's also tested for a magnet, and the other methods have spin only where it found one. Free molecules and solids were relaxed in rev-vdW-DF2 too, in cells and meshes of their own, and each method has one cutoff for them and the slab. Atoms count as bonded within 1.22 times the sum of their covalent radii plus 0.1 Å, and hollows of different stacking aren't told apart. Wavenumbers are with the slab held still, so by the reduced mass the stretch of a bond to one of its atoms is too low, by up to about half where that atom is much the lighter.", "search": "The learned potential PET-MAD relaxed 64 starts, which were made by docking it at random sites. It then tried 32 changes to the lowest. Another learned potential relaxed 96 more starts. DFT relaxed 5 of the proposed structures.", "known_errors": ["Against 9 binding energies of H, O and small molecules on Ru, Rh and Ir, derived from measurements, the mean absolute error was 0.33 eV (29% of the mean size) in rev-vdW-DF2, 0.49 (43%) in r²SCAN+rVV10, 0.33 (29%) in optB88-vdW and 0.29 (25%) in RPBE. In rev-vdW-DF2, all of them were too strong. RPBE's error is mostly that of NH₃ and two alkanes, which it binds too weakly or not at all. In rev-vdW-DF2, 7 differences between them of over 0.2 eV (0.61 on average) were 25% off, and 100% had the right sign. So rev-vdW-DF2 missed our pass mark (0.2 eV and 25%, with differences under 50% off and 85% right in sign). Trends between faces are barely tested. No measured case had a halogen, a precursor or a large ligand, or was on Mo or a compound.", "A random 75 early fragments were searched again, about three times as hard and from another seed. In rev-vdW-DF2 that found a state over 0.1 eV lower (3% of a mean formation energy) in 6 of them, by at most 0.8 eV. The larger ones among them had had about 50 to 65 starts on PET-MAD, where later ones have 112."], "first_starts_that_became_something_else_on_PET-MAD": {"SiOCH(CH2N(CH3)2)(CH3)* + I*": 26, "cyclo[CH(CH3)CH2N(CH3)2SiIO]*": 3, "cyclo[CH(CH3)CH2N(CH3)2SiO]* + I*": 2}, "formation_energy_eV": {"reaction": "5 CH4(g) + NH3(g) + H2O(g) + SiH4(g) + HI(g) → SiIOCH(CH2N(CH3)2)(CH3)* + 9 H2(g)", "rev-vdW-DF2": 0.21, "r²SCAN+rVV10": 0.48, "optB88-vdW": 0.14, "RPBE": 3.41, "range": "3.27 eV, 308% of their mean size (0.34 eV without RPBE)", "signs": "agree"}, "in_rev-vdW-DF2": {"bonded": "N to 1 Ni; Si to 2 Ni and 1 Si; I to 2 Ni", "bonds_to_the_slab_Å": {"N10–Ni(s)": [2.1], "Si20–Ni(s)": [2.18, 2.22], "Si20–Si(s)": [2.91], "I21–Ni(s)": [2.67, 2.7]}, "own_bonds_Å": {"C1–C5": 1.52, "C5–C7": 1.54, "C7–N10": 1.5, "N10–C11": 1.48, "N10–C15": 1.49, "C5–O19": 1.46, "O19–Si20": 1.66, "Si20–I21": 2.76}, "bader_charge_e": 0.31, "bader_charges_e": {"C1": 0.04, "C5": 0.44, "C7": 0.28, "N10": -0.91, "C11": 0.29, "C15": 0.29, "O19": -1.32, "Si20": 1.32, "I21": -0.29}, "work_function_eV": {"clean": 4.95, "with_it": 3.96}, "d_band_centre_of_the_bonded_atoms_when_clean_eV": -1.46, "largest_move_of_a_slab_atom_Å": 0.46, "wavenumbers_cm-1": "46 56 58 64 73 92 105 152 194 198 204 211 237 261 284 337 340 352 379 439 442 480 509 755 830 875 888 918 964 997 1019 1084 1093 1108 1146 1167 1210 1262 1301 1332 1353 1367 1384 1408 1419 1427 1429 1436 1442 1445 1455 2858 2878 2888 2894 2954 2978 2984 2996 3022 3036 3040 3046", "poses_and_their_eV_above_it_on_the_structures_mesh": [["N to 1 Ni; Si to 2 Ni and 1 Si; I to 2 Ni", 0.0], ["N to 1 Ni; Si to 2 Ni and 1 Si; I to 1 Ni", 0.03], ["N to 1 Ni; Si to 3 Ni and 1 Si; I to 2 Ni", 0.06], ["N to 1 Ni; Si to 2 Ni; I to 2 Ni", 0.18], ["N to 1 Ni; Si to 2 Ni and 1 Si; I to 2 Ni", 0.25]], "structure_Å": "C1 0.00 0.00 3.87; H2 0.35 1.03 3.69; H3 -0.50 -0.04 4.84; H4 0.88 -0.66 3.90; C5 -0.97 -0.40 2.76; H6 -0.47 -0.32 1.78; C7 -1.59 -1.81 2.89; H8 -2.59 -1.78 2.45; H9 -1.70 -2.05 3.97; N10 -0.87 -2.94 2.23; C11 0.53 -3.05 2.71; H12 0.97 -3.97 2.30; H13 0.55 -3.09 3.82; H14 1.12 -2.20 2.35; C15 -1.58 -4.18 2.65; H16 -1.53 -4.29 3.75; H17 -1.11 -5.05 2.17; H18 -2.63 -4.12 2.35; O19 -2.06 0.57 2.83; Si20 -2.85 0.99 1.43; I21 -4.70 2.91 2.11; Ni(s) -0.90 -2.92 0.13; Si(s) -4.08 1.77 -1.08; Ni(s) -1.88 1.41 -0.52; Ni(s) -3.61 -0.41 -0.06; Ni(s) -4.50 3.94 -0.38; Ni(s) -6.21 2.10 0.06"}, "run_times": ["a search for a fragment's poses with the learned potential PET-MAD (93 atoms): 444 s on 16 vCPUs (AMD EPYC).", "relaxations with a learned potential, and not DFT (93 atoms): 31 s on one shared H100.", "rev-vdW-DF2 relaxation of a slab, 6 runs (72 to 93 atoms): 23 to 209 s each on 16 vCPUs (AMD EPYC).", "rev-vdW-DF2 single point on a slab, with a search for lower electronic states, 4 runs (72 to 93 atoms): 17 to 335 s each on 16 vCPUs (AMD EPYC).", "r²SCAN+rVV10 single point on a slab, with a search for lower electronic states, 2 runs (72 to 93 atoms): 100 to 153 s each on 16 vCPUs (AMD EPYC).", "optB88-vdW single point on a slab, with a search for lower electronic states, 2 runs (72 to 93 atoms): 37 to 43 s each on 16 vCPUs (AMD EPYC).", "RPBE single point on a slab, with a search for lower electronic states, 2 runs (72 to 93 atoms): 30 to 50 s each on 16 vCPUs (AMD EPYC).", "rev-vdW-DF2 force constants of an adsorbate by finite differences in the DFT code, 4 runs (93 atoms): 406 to 498 s each on 16 vCPUs (AMD EPYC)."]}